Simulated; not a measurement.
{"formula": "Ba2SeO5", "space_group": "I4mm", "property": "refractive index and optical absorption", "method": {"name": "r²SCAN by independent particles, moved to HSE06's gap, without excitons, local fields, phonons or spin–orbit coupling", "program": "dft", "known_error": "In our tests on 54 crystals with direct gaps over 1.2 eV, it missed the refractive index measured below the gap by 3% on average, while Abbe numbers were about a quarter too high, and absorption near the edge was often only half the measured."}, "notes": ["The onsets share the error of HSE06's gap. In our tests on 150 semiconductors to which it gave 1 to 4 eV, HSE06 missed the measured gap by 0.3 eV on average, and was up to about 1 eV too narrow in ionic ones.", "The remaining notes are on the crystal's structure and ground state.", "The gap in r²SCAN is typically 20 to 30% too narrow, by our tests."], "structure": {"cell": {"a": 5.99, "c": 7.648}, "sites": [["Ba", "4b", 0, 0.5, 0], ["Se", "2a", 0, 0, 0.2294], ["O", "2a", 0, 0, 0.0107], ["O", "8c", 0.2044, 0.2044, 0.2781]], "relaxed_in": "r²SCAN", "starting_structure": "a calculated one from the Alexandria database"}, "values": {"refractive_index_at_long_wavelengths": 1.8, "electronic_permittivity": 3.23, "refractive_index_at_589_nm": 1.82, "refractive_index_at_589_nm_by_polarisation": {"across c": 1.84, "along c": 1.78}, "birefringence_at_long_wavelengths": 0.061, "birefringence_at_589_nm": 0.068, "abbe_number": 44, "onset_of_direct_absorption_at_1_per_μm_eV": 4.67, "onset_above_band_gap_eV": 0.81, "onset_of_direct_absorption_at_10_per_μm_eV": 5.72, "direct_absorption_at_589_nm_per_μm": 0, "efficiency_of_an_ideal_solar_cell_0.5_μm_thick_by_direct_absorption_percent": 0.0}, "ground_state": {"method": "r²SCAN", "program": "dft", "energy_above_hull_meV_per_atom": 28, "magnetic_order": "none"}, "notes_on_the_results": {"notes": ["Every transition is moved up by 1.26 eV, which makes the least direct gap 3.86 eV, as in HSE06. That is also its band gap.", "The transition across r²SCAN's least direct gap, at Γ, is forbidden or nearly so: its Kane energy 2|p|²/m is under 0.01 eV. The first transition at that point whose mean Kane energy is 1 eV or more lies 1.71 eV higher.", "Direct absorption that is under 1 per μm, but can still matter in a thick piece, begins at the least direct gap of 3.86 eV.", "Some polarisation reaches 1 per μm at 4.62 eV, and at 5.18 eV all of them do, a spread of 0.55 eV. By axis, it is first reached at 4.62 eV across c and 5.18 eV along c.", "Up to 11 eV, the mean ε₂, smoothed, has peaks of 1.2 at 6.0 eV and 5.5 at 10.6 eV."]}, "run_times": {"this_property": ["HSE06 single point with band energies (8 atoms, 75 k-points, bands at 5 k-points): 53 s on 16 vCPUs (Intel Xeon).", "r²SCAN single point with independent-particle optics, 2 runs (8 atoms, 5×5×5 k-mesh): 10 s (1 k-point for the optics, 25 empty bands) and 3.1 min (39 empty bands) on 4 vCPUs (AMD EPYC).", "Together these used 27 vCPU-minutes."]}}